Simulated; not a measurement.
{"series": "the step X• + H₂ → X–H + H (X is the site's own atom), at the dangling bonds in a stack of SiO₂ on Si(001)", "what_changes": "the site", "about": "These values are gathered from the members' own records, and the series may have further members that aren't given here. A pair of members is compared in the methods that have both. The methods disagree on it if two put it in opposite orders, each by more than any stated margin, and it's otherwise too close to tell if one is within that margin. Signs are counted likewise. A percentage is null where the mean size is within the margin. Agreement between methods doesn't show that they're right.", "quantities": [{"quantity": "the barrier from the start, in eV", "methods_and_checks": ["Plane-wave PAW DFT, with waves that fade out about a cutoff of 510 eV and end at 561, the one k-point (¼, ¼, ¼) and 0.01 eV of Gaussian smearing. A learned potential proposed each route, and r²SCAN and HSE06 each relaxed its ends and its elastic band, unless a member's note says otherwise. The other hybrids are single points on HSE06's path, and the other functionals on r²SCAN's. Each member has its own lowest route, so the partner atoms can differ, as well as what the series changes. A route has a start and an end. Each is this route's own local minimum, with the reactants or the products side by side, and their lowest form can lie well under it. A site alone was relaxed once from the clean stack's structure, with no search for lower forms. Against 10 measured activation energies of H₂'s reaction with dangling bonds and of the H's loss, with zero-point terms, HSE06 was 0.35 eV off on average (16% of their size). That missed our marks, but beat predicting no change between like cases. The others' mean misses were: HISS 0.36 eV (17%), r²SCAN 0.39 eV (18%). At the Si and Ge of a channel, its barriers counted from H₂ in the gas were on average 0.33 eV too low (21%), and its energies to free an H atom 0.48 eV too high (18%). Some of the measured barriers count from H₂ dissolved in the oxide, which could move that first error by 0.1 eV (6%) either way. Those are all in Si, SiGe, SiC or SiO₂, and no other material's, passivant's or step's energy was checked."], "members": [{"member": "a dangling bond on Si, backed by three O, at H139, 3.1 Å into the amorphous SiO₂ from interface 1, Si(001) under SiO₂", "note": "In r²SCAN the program warned that an end may lie above its minimum, which would make the barrier from it too low. In r²SCAN another route's end, with the products placed otherwise, lies 0.54 eV under this one's, so the barrier from there is that much higher.", "HSE06": 0.46, "HISS": 0.48, "LC-ωPBE": 0.53, "r²SCAN": 0.45, "r²SCAN+rVV10": 0.46, "RPBE": 0.56}, {"member": "a dangling bond on Si, backed by three Si (a centre of the Pb family), at H132, 0.9 Å into the Si from interface 1, Si(001) under SiO₂", "note": "In HSE06 and r²SCAN the H that is given off ends bonded to Si124, and not as a free atom. In r²SCAN another route's end, with the products placed otherwise, lies 0.10 eV under this one's, so the barrier from there is that much higher.", "HSE06": 0.51, "HISS": 0.66, "LC-ωPBE": 0.82, "r²SCAN": 0.48, "r²SCAN+rVV10": 0.49, "RPBE": 0.38}, {"member": "a dangling bond on Si, backed by three Si (a model of the Pb1 centre), at H136, 0.6 Å into the Si from interface 2, Si(001) under SiO₂", "note": "In r²SCAN the end lies under 0.03 eV below the top, and so is hardly a minimum. In r²SCAN another route's end, with the products placed otherwise, lies 0.63 eV under this one's, so the barrier from there is that much higher.", "HSE06": 1.04, "HISS": 1.02, "LC-ωPBE": 0.99, "r²SCAN": 1.03, "r²SCAN+rVV10": 1.02, "RPBE": 1.13}, {"member": "a dangling bond on Si, backed by three Si, at H137, 0.7 Å into the Si from interface 2, Si(001) under SiO₂", "note": "In HSE06 and r²SCAN the H that is given off ends bonded to Si9, and not as a free atom. In HSE06 and r²SCAN the program warned that an end may lie above its minimum, which would make the barrier from it too low. In HSE06 the path passes a well of at least 0.45 eV, so it is more than one step, and only one of its tops was climbed. In HSE06 the path dips at least 0.15 eV under its end on that side of the top, so the barrier from that dip is higher. In r²SCAN the path passes a well of at least 0.29 eV, so it is more than one step, and only one of its tops was climbed.", "HSE06": 1.18, "HISS": 1.15, "LC-ωPBE": 1.11, "r²SCAN": 1.19, "r²SCAN+rVV10": 1.18, "RPBE": 1.34}, {"member": "a dangling bond on Si, backed by two Si and one O, at H133, 1.2 Å into the Si from interface 1, Si(001) under SiO₂", "note": "In HSE06 and r²SCAN the H that is given off ends bonded to Si127, and not as a free atom.", "HSE06": 0.87, "HISS": 0.91, "LC-ωPBE": 0.9, "r²SCAN": 0.85, "r²SCAN+rVV10": 0.85, "RPBE": 0.91}], "agreement": {"margin": 0.05, "all methods": {"on_each_member's_sign": {"agree": 5, "disagree": 0}, "on_each_pair's_order": {"agree": 9, "disagree": 1}}, "HISS against HSE06": {"on_each_member's_sign": {"agree": 5, "disagree": 0}, "on_each_pair's_order": {"agree": 9, "disagree": 0, "too_close_to_tell": 1}, "mean_difference": 0.032, "mean_absolute_difference_as_percent_of_the_mean_size": 6.4, "mean_absolute_difference_in_changes_between_members_as_percent_of_their_mean_size": 21.3}, "LC-ωPBE against HSE06": {"on_each_member's_sign": {"agree": 5, "disagree": 0}, "on_each_pair's_order": {"agree": 9, "disagree": 0, "too_close_to_tell": 1}, "mean_difference": 0.058, "mean_absolute_difference_as_percent_of_the_mean_size": 13.1, "mean_absolute_difference_in_changes_between_members_as_percent_of_their_mean_size": 44.7}, "r²SCAN against HSE06": {"on_each_member's_sign": {"agree": 5, "disagree": 0}, "on_each_pair's_order": {"agree": 9, "disagree": 0, "too_close_to_tell": 1}, "mean_difference": -0.012, "mean_absolute_difference_as_percent_of_the_mean_size": 2.0, "mean_absolute_difference_in_changes_between_members_as_percent_of_their_mean_size": 4.6}, "r²SCAN+rVV10 against HSE06": {"on_each_member's_sign": {"agree": 5, "disagree": 0}, "on_each_pair's_order": {"agree": 9, "disagree": 0, "too_close_to_tell": 1}, "mean_difference": -0.012, "mean_absolute_difference_as_percent_of_the_mean_size": 1.5, "mean_absolute_difference_in_changes_between_members_as_percent_of_their_mean_size": 3.0}, "RPBE against HSE06": {"on_each_member's_sign": {"agree": 5, "disagree": 0}, "on_each_pair's_order": {"agree": 9, "disagree": 0, "too_close_to_tell": 1}, "mean_difference": 0.052, "mean_absolute_difference_as_percent_of_the_mean_size": 12.8, "mean_absolute_difference_in_changes_between_members_as_percent_of_their_mean_size": 32.5}}}, {"quantity": "the reverse barrier, in eV", "methods_and_checks": ["Plane-wave PAW DFT, with waves that fade out about a cutoff of 510 eV and end at 561, the one k-point (¼, ¼, ¼) and 0.01 eV of Gaussian smearing. A learned potential proposed each route, and r²SCAN and HSE06 each relaxed its ends and its elastic band, unless a member's note says otherwise. The other hybrids are single points on HSE06's path, and the other functionals on r²SCAN's. Each member has its own lowest route, so the partner atoms can differ, as well as what the series changes. A route has a start and an end. Each is this route's own local minimum, with the reactants or the products side by side, and their lowest form can lie well under it. A site alone was relaxed once from the clean stack's structure, with no search for lower forms. Against 10 measured activation energies of H₂'s reaction with dangling bonds and of the H's loss, with zero-point terms, HSE06 was 0.35 eV off on average (16% of their size). That missed our marks, but beat predicting no change between like cases. The others' mean misses were: HISS 0.36 eV (17%), r²SCAN 0.39 eV (18%). At the Si and Ge of a channel, its barriers counted from H₂ in the gas were on average 0.33 eV too low (21%), and its energies to free an H atom 0.48 eV too high (18%). Some of the measured barriers count from H₂ dissolved in the oxide, which could move that first error by 0.1 eV (6%) either way. Those are all in Si, SiGe, SiC or SiO₂, and no other material's, passivant's or step's energy was checked."], "members": [{"member": "a dangling bond on Si, backed by three O, at H139, 3.1 Å into the amorphous SiO₂ from interface 1, Si(001) under SiO₂", "note": "In r²SCAN the program warned that an end may lie above its minimum, which would make the barrier from it too low. In r²SCAN another route's end, with the products placed otherwise, lies 0.54 eV under this one's, so the barrier from there is that much higher.", "HSE06": 0.19, "HISS": 0.29, "LC-ωPBE": 0.31, "r²SCAN": 0.11, "r²SCAN+rVV10": 0.11, "RPBE": 0.06}, {"member": "a dangling bond on Si, backed by three Si (a centre of the Pb family), at H132, 0.9 Å into the Si from interface 1, Si(001) under SiO₂", "note": "In HSE06 and r²SCAN the H that is given off ends bonded to Si124, and not as a free atom. In r²SCAN another route's end, with the products placed otherwise, lies 0.10 eV under this one's, so the barrier from there is that much higher.", "HSE06": 0.4, "HISS": 0.61, "LC-ωPBE": 0.81, "r²SCAN": 0.34, "r²SCAN+rVV10": 0.34, "RPBE": 0.14}, {"member": "a dangling bond on Si, backed by three Si (a model of the Pb1 centre), at H136, 0.6 Å into the Si from interface 2, Si(001) under SiO₂", "note": "In r²SCAN the end lies under 0.03 eV below the top, and so is hardly a minimum. In r²SCAN another route's end, with the products placed otherwise, lies 0.63 eV under this one's, so the barrier from there is that much higher.", "HSE06": 0.04, "HISS": 0.07, "LC-ωPBE": 0.1, "r²SCAN": 0.01, "r²SCAN+rVV10": 0.01, "RPBE": 0.02}, {"member": "a dangling bond on Si, backed by three Si, at H137, 0.7 Å into the Si from interface 2, Si(001) under SiO₂", "note": "In HSE06 and r²SCAN the H that is given off ends bonded to Si9, and not as a free atom. In HSE06 and r²SCAN the program warned that an end may lie above its minimum, which would make the barrier from it too low. In HSE06 the path passes a well of at least 0.45 eV, so it is more than one step, and only one of its tops was climbed. In HSE06 the path dips at least 0.15 eV under its end on that side of the top, so the barrier from that dip is higher. In r²SCAN the path passes a well of at least 0.29 eV, so it is more than one step, and only one of its tops was climbed.", "HSE06": 1.06, "HISS": 1.01, "LC-ωPBE": 0.96, "r²SCAN": 1.09, "r²SCAN+rVV10": 1.07, "RPBE": 1.11}, {"member": "a dangling bond on Si, backed by two Si and one O, at H133, 1.2 Å into the Si from interface 1, Si(001) under SiO₂", "note": "In HSE06 and r²SCAN the H that is given off ends bonded to Si127, and not as a free atom.", "HSE06": 1.27, "HISS": 1.42, "LC-ωPBE": 1.42, "r²SCAN": 1.27, "r²SCAN+rVV10": 1.24, "RPBE": 1.14}], "agreement": {"margin": 0.05, "all methods": {"on_each_member's_sign": {"agree": 4, "disagree": 0, "too_close_to_tell": 1}, "on_each_pair's_order": {"agree": 8, "disagree": 0, "too_close_to_tell": 2}}, "HISS against HSE06": {"on_each_member's_sign": {"agree": 4, "disagree": 0, "too_close_to_tell": 1}, "on_each_pair's_order": {"agree": 10, "disagree": 0}, "mean_difference": 0.088, "mean_absolute_difference_as_percent_of_the_mean_size": 18.2, "mean_absolute_difference_in_changes_between_members_as_percent_of_their_mean_size": 19.2}, "LC-ωPBE against HSE06": {"on_each_member's_sign": {"agree": 4, "disagree": 0, "too_close_to_tell": 1}, "on_each_pair's_order": {"agree": 10, "disagree": 0}, "mean_difference": 0.128, "mean_absolute_difference_as_percent_of_the_mean_size": 28.4, "mean_absolute_difference_in_changes_between_members_as_percent_of_their_mean_size": 33.3}, "r²SCAN against HSE06": {"on_each_member's_sign": {"agree": 4, "disagree": 0, "too_close_to_tell": 1}, "on_each_pair's_order": {"agree": 10, "disagree": 0}, "mean_difference": -0.028, "mean_absolute_difference_as_percent_of_the_mean_size": 6.8, "mean_absolute_difference_in_changes_between_members_as_percent_of_their_mean_size": 8.4}, "r²SCAN+rVV10 against HSE06": {"on_each_member's_sign": {"agree": 4, "disagree": 0, "too_close_to_tell": 1}, "on_each_pair's_order": {"agree": 10, "disagree": 0}, "mean_difference": -0.038, "mean_absolute_difference_as_percent_of_the_mean_size": 7.1, "mean_absolute_difference_in_changes_between_members_as_percent_of_their_mean_size": 6.3}, "RPBE against HSE06": {"on_each_member's_sign": {"agree": 4, "disagree": 0, "too_close_to_tell": 1}, "on_each_pair's_order": {"agree": 8, "disagree": 0, "too_close_to_tell": 2}, "mean_difference": -0.098, "mean_absolute_difference_as_percent_of_the_mean_size": 19.9, "mean_absolute_difference_in_changes_between_members_as_percent_of_their_mean_size": 21.9}}}, {"quantity": "the reaction energy, in eV", "methods_and_checks": ["Plane-wave PAW DFT, with waves that fade out about a cutoff of 510 eV and end at 561, the one k-point (¼, ¼, ¼) and 0.01 eV of Gaussian smearing. A learned potential proposed each route, and r²SCAN and HSE06 each relaxed its ends and its elastic band, unless a member's note says otherwise. The other hybrids are single points on HSE06's path, and the other functionals on r²SCAN's. Each member has its own lowest route, so the partner atoms can differ, as well as what the series changes. A route has a start and an end. Each is this route's own local minimum, with the reactants or the products side by side, and their lowest form can lie well under it. A site alone was relaxed once from the clean stack's structure, with no search for lower forms. Against 10 measured activation energies of H₂'s reaction with dangling bonds and of the H's loss, with zero-point terms, HSE06 was 0.35 eV off on average (16% of their size). That missed our marks, but beat predicting no change between like cases. The others' mean misses were: HISS 0.36 eV (17%), r²SCAN 0.39 eV (18%). At the Si and Ge of a channel, its barriers counted from H₂ in the gas were on average 0.33 eV too low (21%), and its energies to free an H atom 0.48 eV too high (18%). Some of the measured barriers count from H₂ dissolved in the oxide, which could move that first error by 0.1 eV (6%) either way. Those are all in Si, SiGe, SiC or SiO₂, and no other material's, passivant's or step's energy was checked."], "members": [{"member": "a dangling bond on Si, backed by three O, at H139, 3.1 Å into the amorphous SiO₂ from interface 1, Si(001) under SiO₂", "note": "In r²SCAN the program warned that an end may lie above its minimum, which would make the barrier from it too low. In r²SCAN another route's end, with the products placed otherwise, lies 0.54 eV under this one's, so the barrier from there is that much higher.", "HSE06": 0.26, "HISS": 0.2, "LC-ωPBE": 0.22, "r²SCAN": 0.35, "r²SCAN+rVV10": 0.34, "RPBE": 0.5}, {"member": "a dangling bond on Si, backed by three Si (a centre of the Pb family), at H132, 0.9 Å into the Si from interface 1, Si(001) under SiO₂", "note": "In HSE06 and r²SCAN the H that is given off ends bonded to Si124, and not as a free atom. In r²SCAN another route's end, with the products placed otherwise, lies 0.10 eV under this one's, so the barrier from there is that much higher.", "HSE06": 0.11, "HISS": 0.05, "LC-ωPBE": 0.01, "r²SCAN": 0.14, "r²SCAN+rVV10": 0.15, "RPBE": 0.24}, {"member": "a dangling bond on Si, backed by three Si (a model of the Pb1 centre), at H136, 0.6 Å into the Si from interface 2, Si(001) under SiO₂", "note": "In r²SCAN the end lies under 0.03 eV below the top, and so is hardly a minimum. In r²SCAN another route's end, with the products placed otherwise, lies 0.63 eV under this one's, so the barrier from there is that much higher.", "HSE06": 1.0, "HISS": 0.95, "LC-ωPBE": 0.89, "r²SCAN": 1.02, "r²SCAN+rVV10": 1.01, "RPBE": 1.12}, {"member": "a dangling bond on Si, backed by three Si, at H137, 0.7 Å into the Si from interface 2, Si(001) under SiO₂", "note": "In HSE06 and r²SCAN the H that is given off ends bonded to Si9, and not as a free atom. In HSE06 and r²SCAN the program warned that an end may lie above its minimum, which would make the barrier from it too low. In HSE06 the path passes a well of at least 0.45 eV, so it is more than one step, and only one of its tops was climbed. In HSE06 the path dips at least 0.15 eV under its end on that side of the top, so the barrier from that dip is higher. In r²SCAN the path passes a well of at least 0.29 eV, so it is more than one step, and only one of its tops was climbed.", "HSE06": 0.12, "HISS": 0.13, "LC-ωPBE": 0.15, "r²SCAN": 0.1, "r²SCAN+rVV10": 0.11, "RPBE": 0.24}, {"member": "a dangling bond on Si, backed by two Si and one O, at H133, 1.2 Å into the Si from interface 1, Si(001) under SiO₂", "note": "In HSE06 and r²SCAN the H that is given off ends bonded to Si127, and not as a free atom.", "HSE06": -0.4, "HISS": -0.51, "LC-ωPBE": -0.52, "r²SCAN": -0.41, "r²SCAN+rVV10": -0.39, "RPBE": -0.22}], "agreement": {"margin": 0.05, "all methods": {"on_each_member's_sign": {"agree": 4, "disagree": 0, "too_close_to_tell": 1}, "on_each_pair's_order": {"agree": 9, "disagree": 0, "too_close_to_tell": 1}}, "HISS against HSE06": {"on_each_member's_sign": {"agree": 4, "disagree": 0, "too_close_to_tell": 1}, "on_each_pair's_order": {"agree": 9, "disagree": 0, "too_close_to_tell": 1}, "mean_difference": -0.054, "mean_absolute_difference_as_percent_of_the_mean_size": 15.3, "mean_absolute_difference_in_changes_between_members_as_percent_of_their_mean_size": 8.5}, "LC-ωPBE against HSE06": {"on_each_member's_sign": {"agree": 4, "disagree": 0, "too_close_to_tell": 1}, "on_each_pair's_order": {"agree": 9, "disagree": 0, "too_close_to_tell": 1}, "mean_difference": -0.068, "mean_absolute_difference_as_percent_of_the_mean_size": 21.2, "mean_absolute_difference_in_changes_between_members_as_percent_of_their_mean_size": 12.5}, "r²SCAN against HSE06": {"on_each_member's_sign": {"agree": 5, "disagree": 0}, "on_each_pair's_order": {"agree": 9, "disagree": 0, "too_close_to_tell": 1}, "mean_difference": 0.022, "mean_absolute_difference_as_percent_of_the_mean_size": 9.0, "mean_absolute_difference_in_changes_between_members_as_percent_of_their_mean_size": 8.8}, "r²SCAN+rVV10 against HSE06": {"on_each_member's_sign": {"agree": 5, "disagree": 0}, "on_each_pair's_order": {"agree": 9, "disagree": 0, "too_close_to_tell": 1}, "mean_difference": 0.026, "mean_absolute_difference_as_percent_of_the_mean_size": 7.9, "mean_absolute_difference_in_changes_between_members_as_percent_of_their_mean_size": 7.1}, "RPBE against HSE06": {"on_each_member's_sign": {"agree": 5, "disagree": 0}, "on_each_pair's_order": {"agree": 9, "disagree": 0, "too_close_to_tell": 1}, "mean_difference": 0.158, "mean_absolute_difference_as_percent_of_the_mean_size": 41.8, "mean_absolute_difference_in_changes_between_members_as_percent_of_their_mean_size": 10.2}}}, {"quantity": "the top's height over the separated reactants, with the site neutral, any molecule in the gas and any carrier at the band edge of Si, in eV", "methods_and_checks": ["Plane-wave PAW DFT, with waves that fade out about a cutoff of 510 eV and end at 561, the one k-point (¼, ¼, ¼) and 0.01 eV of Gaussian smearing. A learned potential proposed each route, and r²SCAN and HSE06 each relaxed its ends and its elastic band, unless a member's note says otherwise. The other hybrids are single points on HSE06's path, and the other functionals on r²SCAN's. Each member has its own lowest route, so the partner atoms can differ, as well as what the series changes. A route has a start and an end. Each is this route's own local minimum, with the reactants or the products side by side, and their lowest form can lie well under it. A site alone was relaxed once from the clean stack's structure, with no search for lower forms. Against 10 measured activation energies of H₂'s reaction with dangling bonds and of the H's loss, with zero-point terms, HSE06 was 0.35 eV off on average (16% of their size). That missed our marks, but beat predicting no change between like cases. The others' mean misses were: HISS 0.36 eV (17%), r²SCAN 0.39 eV (18%). At the Si and Ge of a channel, its barriers counted from H₂ in the gas were on average 0.33 eV too low (21%), and its energies to free an H atom 0.48 eV too high (18%). Some of the measured barriers count from H₂ dissolved in the oxide, which could move that first error by 0.1 eV (6%) either way. Those are all in Si, SiGe, SiC or SiO₂, and no other material's, passivant's or step's energy was checked."], "members": [{"member": "a dangling bond on Si, backed by three O, at H139, 3.1 Å into the amorphous SiO₂ from interface 1, Si(001) under SiO₂", "note": "In r²SCAN the program warned that an end may lie above its minimum, which would make the barrier from it too low. In r²SCAN another route's end, with the products placed otherwise, lies 0.54 eV under this one's, so the barrier from there is that much higher.", "HSE06": 0.45, "HISS": 0.47, "LC-ωPBE": 0.54, "r²SCAN": 0.42, "r²SCAN+rVV10": 0.34, "RPBE": 0.62}, {"member": "a dangling bond on Si, backed by three Si (a centre of the Pb family), at H132, 0.9 Å into the Si from interface 1, Si(001) under SiO₂", "note": "In HSE06 and r²SCAN the H that is given off ends bonded to Si124, and not as a free atom. In r²SCAN another route's end, with the products placed otherwise, lies 0.10 eV under this one's, so the barrier from there is that much higher.", "HSE06": 0.7, "HISS": 0.82, "LC-ωPBE": 1.0, "r²SCAN": 0.61, "r²SCAN+rVV10": 0.53, "RPBE": 0.79}, {"member": "a dangling bond on Si, backed by three Si (a model of the Pb1 centre), at H136, 0.6 Å into the Si from interface 2, Si(001) under SiO₂", "note": "In r²SCAN the end lies under 0.03 eV below the top, and so is hardly a minimum. In r²SCAN another route's end, with the products placed otherwise, lies 0.63 eV under this one's, so the barrier from there is that much higher.", "HSE06": 1.19, "HISS": 1.14, "LC-ωPBE": 1.14, "r²SCAN": 1.12, "r²SCAN+rVV10": 1.02, "RPBE": 1.52}, {"member": "a dangling bond on Si, backed by three Si, at H137, 0.7 Å into the Si from interface 2, Si(001) under SiO₂", "note": "In HSE06 and r²SCAN the H that is given off ends bonded to Si9, and not as a free atom. In HSE06 and r²SCAN the program warned that an end may lie above its minimum, which would make the barrier from it too low. In HSE06 the path passes a well of at least 0.45 eV, so it is more than one step, and only one of its tops was climbed. In HSE06 the path dips at least 0.15 eV under its end on that side of the top, so the barrier from that dip is higher. In r²SCAN the path passes a well of at least 0.29 eV, so it is more than one step, and only one of its tops was climbed.", "HSE06": 1.22, "HISS": 1.17, "LC-ωPBE": 1.16, "r²SCAN": 1.18, "r²SCAN+rVV10": 1.08, "RPBE": 1.53}, {"member": "a dangling bond on Si, backed by two Si and one O, at H133, 1.2 Å into the Si from interface 1, Si(001) under SiO₂", "note": "In HSE06 and r²SCAN the H that is given off ends bonded to Si127, and not as a free atom.", "HSE06": 1.0, "HISS": 1.0, "LC-ωPBE": 1.01, "r²SCAN": 0.93, "r²SCAN+rVV10": 0.84, "RPBE": 1.27}], "agreement": {"margin": 0.05, "all methods": {"on_each_member's_sign": {"agree": 5, "disagree": 0}, "on_each_pair's_order": {"agree": 8, "disagree": 0, "too_close_to_tell": 2}}, "HISS against HSE06": {"on_each_member's_sign": {"agree": 5, "disagree": 0}, "on_each_pair's_order": {"agree": 9, "disagree": 0, "too_close_to_tell": 1}, "mean_difference": 0.008, "mean_absolute_difference_as_percent_of_the_mean_size": 5.3, "mean_absolute_difference_in_changes_between_members_as_percent_of_their_mean_size": 20.2}, "LC-ωPBE against HSE06": {"on_each_member's_sign": {"agree": 5, "disagree": 0}, "on_each_pair's_order": {"agree": 8, "disagree": 0, "too_close_to_tell": 2}, "mean_difference": 0.058, "mean_absolute_difference_as_percent_of_the_mean_size": 11.2, "mean_absolute_difference_in_changes_between_members_as_percent_of_their_mean_size": 42.4}, "r²SCAN against HSE06": {"on_each_member's_sign": {"agree": 5, "disagree": 0}, "on_each_pair's_order": {"agree": 9, "disagree": 0, "too_close_to_tell": 1}, "mean_difference": -0.06, "mean_absolute_difference_as_percent_of_the_mean_size": 6.6, "mean_absolute_difference_in_changes_between_members_as_percent_of_their_mean_size": 7.4}, "r²SCAN+rVV10 against HSE06": {"on_each_member's_sign": {"agree": 5, "disagree": 0}, "on_each_pair's_order": {"agree": 9, "disagree": 0, "too_close_to_tell": 1}, "mean_difference": -0.15, "mean_absolute_difference_as_percent_of_the_mean_size": 16.4, "mean_absolute_difference_in_changes_between_members_as_percent_of_their_mean_size": 7.4}, "RPBE against HSE06": {"on_each_member's_sign": {"agree": 5, "disagree": 0}, "on_each_pair's_order": {"agree": 9, "disagree": 0, "too_close_to_tell": 1}, "mean_difference": 0.234, "mean_absolute_difference_as_percent_of_the_mean_size": 25.7, "mean_absolute_difference_in_changes_between_members_as_percent_of_their_mean_size": 30.5}}}, {"quantity": "the reaction energy between the separated reactants and products, in eV", "methods_and_checks": ["Plane-wave PAW DFT, with waves that fade out about a cutoff of 510 eV and end at 561, the one k-point (¼, ¼, ¼) and 0.01 eV of Gaussian smearing. A learned potential proposed each route, and r²SCAN and HSE06 each relaxed its ends and its elastic band, unless a member's note says otherwise. The other hybrids are single points on HSE06's path, and the other functionals on r²SCAN's. Each member has its own lowest route, so the partner atoms can differ, as well as what the series changes. A route has a start and an end. Each is this route's own local minimum, with the reactants or the products side by side, and their lowest form can lie well under it. A site alone was relaxed once from the clean stack's structure, with no search for lower forms. Against 10 measured activation energies of H₂'s reaction with dangling bonds and of the H's loss, with zero-point terms, HSE06 was 0.35 eV off on average (16% of their size). That missed our marks, but beat predicting no change between like cases. The others' mean misses were: HISS 0.36 eV (17%), r²SCAN 0.39 eV (18%). At the Si and Ge of a channel, its barriers counted from H₂ in the gas were on average 0.33 eV too low (21%), and its energies to free an H atom 0.48 eV too high (18%). Some of the measured barriers count from H₂ dissolved in the oxide, which could move that first error by 0.1 eV (6%) either way. Those are all in Si, SiGe, SiC or SiO₂, and no other material's, passivant's or step's energy was checked."], "members": [{"member": "a dangling bond on Si, backed by three O, at H139, 3.1 Å into the amorphous SiO₂ from interface 1, Si(001) under SiO₂", "note": "In r²SCAN the program warned that an end may lie above its minimum, which would make the barrier from it too low. In r²SCAN another route's end, with the products placed otherwise, lies 0.54 eV under this one's, so the barrier from there is that much higher.", "HSE06": 0.24, "HISS": 0.18, "LC-ωPBE": 0.21, "r²SCAN": 0.38, "r²SCAN+rVV10": 0.36, "RPBE": 0.46}, {"member": "a dangling bond on Si, backed by three Si (a centre of the Pb family), at H132, 0.9 Å into the Si from interface 1, Si(001) under SiO₂", "note": "In HSE06 and r²SCAN the H that is given off ends bonded to Si124, and not as a free atom. In r²SCAN another route's end, with the products placed otherwise, lies 0.10 eV under this one's, so the barrier from there is that much higher.", "HSE06": 1.04, "HISS": 0.99, "LC-ωPBE": 0.94, "r²SCAN": 1.17, "r²SCAN+rVV10": 1.14, "RPBE": 1.23}, {"member": "a dangling bond on Si, backed by three Si (a model of the Pb1 centre), at H136, 0.6 Å into the Si from interface 2, Si(001) under SiO₂", "note": "In r²SCAN the end lies under 0.03 eV below the top, and so is hardly a minimum. In r²SCAN another route's end, with the products placed otherwise, lies 0.63 eV under this one's, so the barrier from there is that much higher.", "HSE06": 1.05, "HISS": 0.99, "LC-ωPBE": 0.93, "r²SCAN": 1.17, "r²SCAN+rVV10": 1.14, "RPBE": 1.26}, {"member": "a dangling bond on Si, backed by three Si, at H137, 0.7 Å into the Si from interface 2, Si(001) under SiO₂", "note": "In HSE06 and r²SCAN the H that is given off ends bonded to Si9, and not as a free atom. In HSE06 and r²SCAN the program warned that an end may lie above its minimum, which would make the barrier from it too low. In HSE06 the path passes a well of at least 0.45 eV, so it is more than one step, and only one of its tops was climbed. In HSE06 the path dips at least 0.15 eV under its end on that side of the top, so the barrier from that dip is higher. In r²SCAN the path passes a well of at least 0.29 eV, so it is more than one step, and only one of its tops was climbed.", "HSE06": 1.12, "HISS": 1.04, "LC-ωPBE": 0.98, "r²SCAN": 1.25, "r²SCAN+rVV10": 1.22, "RPBE": 1.36}, {"member": "a dangling bond on Si, backed by two Si and one O, at H133, 1.2 Å into the Si from interface 1, Si(001) under SiO₂", "note": "In HSE06 and r²SCAN the H that is given off ends bonded to Si127, and not as a free atom.", "HSE06": 0.9, "HISS": 0.83, "LC-ωPBE": 0.79, "r²SCAN": 1.02, "r²SCAN+rVV10": 1.0, "RPBE": 1.11}], "agreement": {"margin": 0.05, "all methods": {"on_each_member's_sign": {"agree": 5, "disagree": 0}, "on_each_pair's_order": {"agree": 7, "disagree": 0, "too_close_to_tell": 3}}, "HISS against HSE06": {"on_each_member's_sign": {"agree": 5, "disagree": 0}, "on_each_pair's_order": {"agree": 7, "disagree": 0, "too_close_to_tell": 3}, "mean_difference": -0.064, "mean_absolute_difference_as_percent_of_the_mean_size": 7.4, "mean_absolute_difference_in_changes_between_members_as_percent_of_their_mean_size": 3.7}, "LC-ωPBE against HSE06": {"on_each_member's_sign": {"agree": 5, "disagree": 0}, "on_each_pair's_order": {"agree": 7, "disagree": 0, "too_close_to_tell": 3}, "mean_difference": -0.1, "mean_absolute_difference_as_percent_of_the_mean_size": 11.5, "mean_absolute_difference_in_changes_between_members_as_percent_of_their_mean_size": 12.6}, "r²SCAN against HSE06": {"on_each_member's_sign": {"agree": 5, "disagree": 0}, "on_each_pair's_order": {"agree": 9, "disagree": 0, "too_close_to_tell": 1}, "mean_difference": 0.128, "mean_absolute_difference_as_percent_of_the_mean_size": 14.7, "mean_absolute_difference_in_changes_between_members_as_percent_of_their_mean_size": 2.6}, "r²SCAN+rVV10 against HSE06": {"on_each_member's_sign": {"agree": 5, "disagree": 0}, "on_each_pair's_order": {"agree": 9, "disagree": 0, "too_close_to_tell": 1}, "mean_difference": 0.102, "mean_absolute_difference_as_percent_of_the_mean_size": 11.7, "mean_absolute_difference_in_changes_between_members_as_percent_of_their_mean_size": 3.1}, "RPBE against HSE06": {"on_each_member's_sign": {"agree": 5, "disagree": 0}, "on_each_pair's_order": {"agree": 9, "disagree": 0, "too_close_to_tell": 1}, "mean_difference": 0.214, "mean_absolute_difference_as_percent_of_the_mean_size": 24.6, "mean_absolute_difference_in_changes_between_members_as_percent_of_their_mean_size": 5.8}}}]}